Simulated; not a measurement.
{"formula": "Rb2TeBr6", "space_group": "I4/m", "property": "dielectric response", "method": {"name": "r²SCAN perturbation theory for the field, and r²SCAN+rVV10 finite displacements for the vibrations, at 0 K", "program": "dft", "known_error": "In our tests against measurements, in r²SCAN, electronic permittivities of main-group and closed-shell compounds were typically 4% too high (65 crystals), and static ones under 20 were 4% off (85, mostly measured at room temperature)."}, "notes": ["The indices and the reflectance, at normal incidence, hold well below the gap and above the vibrations, and the polarisability is by Clausius and Mossotti's relation. A single permittivity is a mean over directions, and the single index and the reflectance follow from the mean electronic permittivity. The principal indices are listed lowest first, and the birefringence is their spread.", "Tensors have x along a and y in the plane of a and b, and a Born tensor is that of the atom at its site's listed position, with a row for each direction of the field. An element's sites are numbered in the structure's order.", "The listed frequencies are harmonic, at Γ and transverse, with each degenerate set given once. Stability away from Γ wasn't calculated.", "The values leave out spin–orbit coupling.", "The remaining notes are on the crystal's structure and ground state.", "The gap of a halide in r²SCAN+rVV10 is typically 25 to 35% too narrow, by our tests."], "structure": {"cell": {"a": 7.484, "c": 10.95}, "sites": [["Rb", "4d", 0, 0.5, 0.25], ["Te", "2a", 0, 0, 0], ["Br", "4e", 0, 0, 0.248], ["Br", "8h", 0.2205, 0.287, 0]], "relaxed_in": "r²SCAN+rVV10", "starting_structure": "a calculated one from the Materials Project"}, "values": {"static_permittivity": 7.84, "electronic_permittivity": 3.96, "ionic_permittivity": 3.87, "refractive_index": 1.99, "principal_refractive_indices": [1.983, 1.995, 1.995], "birefringence": 0.012, "reflectance_below_the_gap": 0.11, "electronic_polarisability_Å3_per_formula_unit": 36.4, "static_permittivity_tensor": [[8.09, 0, 0], [0, 8.09, 0], [0, 0, 7.33]], "electronic_permittivity_tensor": [[3.98, 0, 0], [0, 3.98, 0], [0, 0, 3.93]], "born_charges_e": [{"site": "Rb", "mean": 1.26, "tensor": [[1.24, 0.05, 0], [-0.05, 1.24, 0], [0, 0, 1.29]]}, {"site": "Te", "mean": 4.47, "tensor": [[4.52, 0.15, 0], [-0.15, 4.52, 0], [0, 0, 4.39]]}, {"site": "Br1", "mean": -1.14, "tensor": [[-0.5, -0.01, 0], [0.01, -0.5, 0], [0, 0, -2.42]]}, {"site": "Br2", "mean": -1.18, "tensor": [[-1.29, -1.01, 0], [-0.9, -1.71, 0], [0, 0, -0.53]]}], "infrared_active_frequencies_cm-1": [53, 61, 63, 89, 91, 192, 192], "permittivity_that_each_adds": [1.81, 0.68, 0.0, 0.01, 0.02, 0.92, 0.44], "other_optical_frequencies_cm-1": [23, 31, 50, 55, 66, 91, 92, 151, 152, 179], "highest_polar_longitudinal_frequency_cm-1": 224}, "ground_state": {"method": "r²SCAN+rVV10", "program": "dft", "energy_above_hull_meV_per_atom": 0, "magnetic_order": "none"}, "notes_on_the_results": {"notes": ["Of the 3.87 that the ions add to the mean permittivity, 1.81 comes from the vibration at 53 cm⁻¹ (kinetic energy 76% Rb and 17% Br), 0.92 from that at 192 cm⁻¹ (64% Te and 36% Br) and 0.68 from that at 61 cm⁻¹ (73% Rb and 18% Br). The polar vibrations' mean frequency, weighted by what each adds and taken over inverse squares, is 66 cm⁻¹.", "The lowest optical vibration's kinetic energy is 99% Br, and the highest one's 64% Te and 36% Br.", "The structure's symmetry forbids piezoelectricity."]}, "run_times": {"this_property": ["r²SCAN+rVV10 finite-difference Γ-point phonons with their ground state (9 atoms, 4×4×4 k-mesh): 35 s on 16 vCPUs (AMD EPYC).", "r²SCAN DFPT permittivity and Born charges with their ground state (9 atoms, 4×4×4 k-mesh, further k-points of its own for the field's response): 14 s on 16 vCPUs (AMD EPYC).", "Together these used 13 vCPU-minutes."]}}